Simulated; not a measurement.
{"material": "monolayer MoTe₂ on graphite", "family": "contacts to monolayer semiconductors", "design": {"channel": "MoTe2", "contact": "graphite", "face": null}, "system": "monolayer MoTe₂ on graphite", "channel": "MoTe₂", "contact": "graphite", "contact_structure": "Bernal", "contact_face": "(0001)", "method": "One unstrained sheet on a slab of the contact, relaxed in r²SCAN+rVV10 by our DFT code, with 0.1 eV of Gaussian smearing, from a structure that the learned potential PET-MAD had chosen and relaxed. The free sheet's HSE06 band edges, with spin–orbit shifts from r²SCAN in VASP, are placed by the electrostatic potential at the sheet's innermost atoms. The values are the cells' weighted mean.", "check_against_measurements": {"summary": "Against published spectra of 18 monolayers on clean conductors (such as those of Bruix et al.), hole barriers were 0.20 eV off (root mean square, and 0.64 at worst), and the change from one channel to another 0.13 eV off, while three monolayer transistors' electron barriers (Xing et al. and Liu et al.) were 0.16 to 0.63 eV under the calculated ones. The change from one contact to another is much less sure: in those spectra it was 0.23 eV off, no better than predicting no change (0.20), and in devices, mostly of thicker flakes that were calculated as one sheet, it was 0.34 eV off against 0.42, a gain that rests on one laboratory's series, with only 5 of 14 large calculated changes measured at half their size or more. One more measured contact gave no result, as its relaxation didn't settle. A later comparison, with one spectrum each of MoSSe, WSSe, PtTe₂, phosphorene, arsenene and PbI₂ (such as that of Sakano et al.), was worse: their hole barriers were 0.38 eV off (0.73 for phosphorene), and a change of channel 0.41 eV, against 0.73 for predicting none. Beyond those, only the dichalcogenides of Mo and W, PtSe₂, InSe and GaSe were compared. The other properties, the metallic compounds and most of the other contacts weren't.", "properties": {"electron barrier": {"bar": "missed, with an error of 0.23 eV in a change of contact in spectra, against 0.20 for predicting no change, though it met the bar in devices and, over all the spectra, for a change of channel", "least_change_taken_as_resolved": "0.45 eV"}, "hole barrier": {"bar": "missed, with an error of 0.23 eV in a change of contact in spectra, against 0.20 for predicting no change, though it met the bar in devices and, over all the spectra, for a change of channel", "least_change_taken_as_resolved": "0.45 eV"}}, "failed": {"a barrier's change between two contacts, against spectra": "an error in a change of 0.23 eV, against a bar of 0.40 and 0.20 for predicting no change, though it beat that against devices"}}, "limits": "This is an ideal, clean and static contact to an undoped sheet, unlike a metal that is evaporated straight onto one. The free sheet's edges are moved rigidly, which leaves out the contact's screening of the gap and the mixing of their states. Barriers read from transistors can be far lower. Only Fe, Co and Ni have spin, and no charge density wave is looked for. The sheet can shift one thin slab's work function by up to about 0.3 eV.", "definitions": "The electron barrier is the sheet's conduction edge less the Fermi level, and the hole barrier the Fermi level less its valence edge. The spacing is between the two facing planes of atoms. The work of separation parts the two without letting either relax.", "free_sheet": {"lattice_A": [3.539, 3.539], "ionisation_energy_eV": 5.079, "electron_affinity_eV": 3.703}, "values": {"electron_barrier_eV": 0.882, "hole_barrier_eV": 0.494, "work_function_of_slab_underside_eV": 4.305, "vacuum_level_change_on_adding_sheet_eV": 0.284, "rigid_work_of_separation_J_per_m2": 0.319, "spacing_between_outer_planes_A": 3.676}, "cells": [{"contact_thickness": "3 layers", "contact_strains": [-0.0014, -0.0014], "area_A2": 130.14, "weight": 1, "values": {"electron_barrier_eV": 0.882, "hole_barrier_eV": 0.494, "work_function_of_slab_underside_eV": 4.305, "vacuum_level_change_on_adding_sheet_eV": 0.284, "rigid_work_of_separation_J_per_m2": 0.319, "spacing_between_outer_planes_A": 3.676}, "largest_force_eV_per_A": 0.013, "structure_from_learned_potential": {"cell_A": [[-0.0, 12.259, 0.0], [-10.616, -6.129, 0.0], [0.0, 0.0, 28.416]], "symbols": ["Mo", "Te", "Te", "Mo", "Te", "Te", "Mo", "Te", "Te", "Mo", "Te", "Te", "Mo", "Te", "Te", "Mo", "Te", "Te", "Mo", "Te", "Te", "Mo", "Te", "Te", "Mo", "Te", "Te", "Mo", "Te", "Te", "Mo", "Te", "Te", "Mo", "Te", "Te", "C", "C", "C", "C", "C", "C", "C", "C", "C", "C", "C", "C", "C", "C", "C", "C", "C", "C", "C", "C", "C", "C", "C", "C", "C", "C", "C", "C", "C", "C", "C", "C", "C", "C", "C", "C", "C", "C", "C", "C", "C", "C", "C", "C", "C", "C", "C", "C", "C", "C", "C", "C", "C", "C", "C", "C", "C", "C", "C", "C", "C", "C", "C", "C", "C", "C", "C", "C", "C", "C", "C", "C", "C", "C", "C", "C", "C", "C", "C", "C", "C", "C", "C", "C", "C", "C", "C", "C", "C", "C", "C", "C", "C", "C", "C", "C", "C", "C", "C", "C", "C", "C", "C", "C", "C", "C", "C", "C", "C", "C", "C", "C", "C", "C", "C", "C", "C", "C", "C", "C", "C", "C", "C", "C", "C", "C", "C", "C", "C", "C", "C", "C", "C", "C", "C", "C", "C", "C", "C", "C", "C", "C", "C", "C", "C", "C", "C", "C", "C", "C"], "positions_A": [[-18.93, -1.942, 19.624], [-18.923, 0.101, 21.41], [-18.934, 0.099, 17.822], [-15.39, -1.941, 19.613], [-15.387, 0.1, 21.4], [-15.392, 0.099, 17.804], [-17.159, 1.123, 19.614], [-17.156, 3.16, 21.41], [-17.161, 3.17, 17.819], [-18.928, 4.188, 19.627], [-18.928, 6.229, 21.416], [-18.926, 6.229, 17.828], [-13.622, 1.124, 19.609], [-13.621, 3.16, 21.408], [-13.618, 3.174, 17.815], [-15.39, 4.188, 19.622], [-15.388, 6.228, 21.414], [-15.389, 6.232, 17.827], [-17.16, 7.253, 19.627], [-17.155, 9.297, 21.41], [-17.163, 9.29, 17.821], [-10.081, 1.124, 19.625], [-10.08, 3.165, 21.414], [-10.082, 3.165, 17.826], [-11.852, 4.188, 19.626], [-11.851, 6.23, 21.416], [-11.849, 6.231, 17.829], [-13.62, 7.254, 19.626], [-13.621, 9.298, 21.408], [-13.617, 9.29, 17.817], [-10.082, 7.253, 19.628], [-10.083, 9.296, 21.415], [-10.078, 9.293, 17.827], [-11.851, 10.318, 19.62], [-11.855, 12.361, 21.406], [-11.842, 12.359, 17.815], [0.031, 9.829, 14.225], [-2.092, 8.602, 14.22], [-10.585, 1.247, 14.228], [-4.215, 7.377, 14.219], [-2.092, 6.151, 14.213], [0.031, 4.925, 14.228], [-6.338, 6.151, 14.227], [-4.215, 4.925, 14.218], [-2.092, 3.699, 14.215], [0.031, 2.473, 14.225], [-8.462, 4.925, 14.229], [-6.338, 3.7, 14.222], [-4.215, 2.473, 14.225], [-2.092, 1.248, 14.23], [0.032, 0.022, 14.231], [-8.462, 2.473, 14.234], [-6.338, 1.248, 14.233], [-4.215, 0.021, 14.226], [-2.092, -1.205, 14.232], [-8.462, 0.022, 14.227], [-6.339, -1.204, 14.232], [-4.215, -2.43, 14.225], [-8.462, -2.43, 14.232], [-6.338, -3.657, 14.22], [-8.462, -4.882, 14.227], [-9.877, 4.925, 14.233], [-1.384, 9.828, 14.229], [-9.877, 2.473, 14.225], [-3.507, 8.602, 14.218], [-1.384, 7.377, 14.219], [-9.878, 0.022, 14.232], [-5.63, 7.377, 14.224], [-3.507, 6.151, 14.216], [-1.384, 4.925, 14.218], [-9.877, -2.43, 14.224], [-7.753, 6.151, 14.223], [-5.63, 4.925, 14.226], [-3.508, 3.7, 14.215], [-1.384, 2.473, 14.227], [-9.877, -4.882, 14.233], [-7.754, 3.7, 14.23], [-5.63, 2.473, 14.226], [-3.507, 1.248, 14.232], [-1.384, 0.021, 14.226], [-7.754, 1.248, 14.233], [-5.631, 0.022, 14.228], [-3.507, -1.205, 14.232], [-7.754, -1.205, 14.233], [-5.63, -2.43, 14.224], [-7.754, -3.656, 14.229], [0.0, 9.807, 10.682], [-2.123, 8.581, 10.682], [-10.616, 1.226, 10.682], [-4.246, 7.355, 10.682], [-2.123, 6.129, 10.682], [0.0, 4.904, 10.682], [-6.37, 6.129, 10.682], [-4.246, 4.904, 10.682], [-2.123, 3.678, 10.682], [0.0, 2.452, 10.682], [-8.493, 4.904, 10.682], [-6.37, 3.678, 10.682], [-4.246, 2.452, 10.682], [-2.123, 1.226, 10.682], [0.0, 0.0, 10.682], [-8.493, 2.452, 10.682], [-6.37, 1.226, 10.682], [-4.246, 0.0, 10.682], [-2.123, -1.226, 10.682], [-8.493, 0.0, 10.682], [-6.37, -1.226, 10.682], [-4.246, -2.452, 10.682], [-8.493, -2.452, 10.682], [-6.37, -3.678, 10.682], [-8.493, -4.904, 10.682], [-9.201, 3.678, 10.682], [-0.708, 8.581, 10.682], [-9.201, 1.226, 10.682], [-2.831, 7.355, 10.682], [-0.708, 6.129, 10.682], [-9.201, -1.226, 10.682], [-4.954, 6.129, 10.682], [-2.831, 4.904, 10.682], [-0.708, 3.678, 10.682], [-9.201, -3.678, 10.682], [-7.078, 4.904, 10.682], [-4.954, 3.678, 10.682], [-2.831, 2.452, 10.682], [-0.708, 1.226, 10.682], [-9.201, 6.129, 10.682], [-7.078, 2.452, 10.682], [-4.954, 1.226, 10.682], [-2.831, 0.0, 10.682], [-0.708, 11.033, 10.682], [-7.078, 0.0, 10.682], [-4.954, -1.226, 10.682], [-2.831, 9.807, 10.682], [-7.078, -2.452, 10.682], [-4.954, 8.581, 10.682], [-7.078, 7.355, 10.682], [0.0, 9.807, 7.0], [-2.123, 8.581, 7.0], [-10.616, 1.226, 7.0], [-4.246, 7.355, 7.0], [-2.123, 6.129, 7.0], [0.0, 4.904, 7.0], [-6.37, 6.129, 7.0], [-4.246, 4.904, 7.0], [-2.123, 3.678, 7.0], [0.0, 2.452, 7.0], [-8.493, 4.904, 7.0], [-6.37, 3.678, 7.0], [-4.246, 2.452, 7.0], [-2.123, 1.226, 7.0], [0.0, 0.0, 7.0], [-8.493, 2.452, 7.0], [-6.37, 1.226, 7.0], [-4.246, 0.0, 7.0], [-2.123, -1.226, 7.0], [-8.493, 0.0, 7.0], [-6.37, -1.226, 7.0], [-4.246, -2.452, 7.0], [-8.493, -2.452, 7.0], [-6.37, -3.678, 7.0], [-8.493, -4.904, 7.0], [-9.909, 4.904, 7.0], [-1.416, 9.807, 7.0], [-9.909, 2.452, 7.0], [-3.539, 8.581, 7.0], [-1.416, 7.355, 7.0], [-9.909, 0.0, 7.0], [-5.662, 7.355, 7.0], [-3.539, 6.129, 7.0], [-1.416, 4.904, 7.0], [-9.909, -2.452, 7.0], [-7.785, 6.129, 7.0], [-5.662, 4.904, 7.0], [-3.539, 3.678, 7.0], [-1.416, 2.452, 7.0], [-9.909, -4.904, 7.0], [-7.785, 3.678, 7.0], [-5.662, 2.452, 7.0], [-3.539, 1.226, 7.0], [-1.416, 0.0, 7.0], [-7.785, 1.226, 7.0], [-5.662, 0.0, 7.0], [-3.539, -1.226, 7.0], [-7.785, -1.226, 7.0], [-5.662, -2.452, 7.0], [-7.785, -3.678, 7.0]]}, "structure_after_dft": {"cell_A": [[-0.0, 12.259, 0.0], [-10.616, -6.129, 0.0], [0.0, 0.0, 28.416]], "symbols": ["Mo", "Te", "Te", "Mo", "Te", "Te", "Mo", "Te", "Te", "Mo", "Te", "Te", "Mo", "Te", "Te", "Mo", "Te", "Te", "Mo", "Te", "Te", "Mo", "Te", "Te", "Mo", "Te", "Te", "Mo", "Te", "Te", "Mo", "Te", "Te", "Mo", "Te", "Te", "C", "C", "C", "C", "C", "C", "C", "C", "C", "C", "C", "C", "C", "C", "C", "C", "C", "C", "C", "C", "C", "C", "C", "C", "C", "C", "C", "C", "C", "C", "C", "C", "C", "C", "C", "C", "C", "C", "C", "C", "C", "C", "C", "C", "C", "C", "C", "C", "C", "C", "C", "C", "C", "C", "C", "C", "C", "C", "C", "C", "C", "C", "C", "C", "C", "C", "C", "C", "C", "C", "C", "C", "C", "C", "C", "C", "C", "C", "C", "C", "C", "C", "C", "C", "C", "C", "C", "C", "C", "C", "C", "C", "C", "C", "C", "C", "C", "C", "C", "C", "C", "C", "C", "C", "C", "C", "C", "C", "C", "C", "C", "C", "C", "C", "C", "C", "C", "C", "C", "C", "C", "C", "C", "C", "C", "C", "C", "C", "C", "C", "C", "C", "C", "C", "C", "C", "C", "C", "C", "C", "C", "C", "C", "C", "C", "C", "C", "C", "C", "C"], "positions_A": [[-18.928, -1.939, 19.486], [-18.927, 0.104, 21.28], [-18.932, 0.103, 17.689], [-15.39, -1.941, 19.482], [-15.389, 0.104, 21.274], [-15.392, 0.102, 17.686], [-17.16, 1.126, 19.482], [-17.158, 3.168, 21.278], [-17.16, 3.171, 17.688], [-18.928, 4.191, 19.486], [-18.929, 6.233, 21.281], [-18.927, 6.233, 17.691], [-13.619, 1.126, 19.479], [-13.62, 3.167, 21.277], [-13.618, 3.172, 17.688], [-15.389, 4.19, 19.484], [-15.389, 6.232, 21.28], [-15.39, 6.236, 17.691], [-17.159, 7.255, 19.487], [-17.158, 9.299, 21.28], [-17.162, 9.295, 17.689], [-10.08, 1.126, 19.485], [-10.081, 3.168, 21.28], [-10.081, 3.169, 17.69], [-11.85, 4.191, 19.486], [-11.85, 6.233, 21.282], [-11.85, 6.234, 17.691], [-13.619, 7.254, 19.487], [-13.62, 9.299, 21.278], [-13.618, 9.295, 17.688], [-10.081, 7.255, 19.487], [-10.082, 9.299, 21.28], [-10.079, 9.296, 17.691], [-11.85, 10.319, 19.484], [-11.852, 12.363, 21.277], [-11.847, 12.361, 17.687], [0.028, 9.826, 14.011], [-2.095, 8.6, 14.011], [-10.588, 1.245, 14.015], [-4.218, 7.375, 14.012], [-2.096, 6.148, 14.011], [0.028, 4.922, 14.014], [-6.342, 6.148, 14.015], [-4.218, 4.922, 14.015], [-2.095, 3.697, 14.013], [0.028, 2.471, 14.011], [-8.465, 4.923, 14.015], [-6.342, 3.697, 14.011], [-4.219, 2.471, 14.014], [-2.095, 1.245, 14.014], [0.028, 0.019, 14.014], [-8.465, 2.471, 14.015], [-6.342, 1.245, 14.015], [-4.219, 0.019, 14.009], [-2.095, -1.207, 14.013], [-8.465, 0.019, 14.009], [-6.342, -1.207, 14.012], [-4.219, -2.433, 14.011], [-8.465, -2.433, 14.014], [-6.342, -3.659, 14.009], [-8.465, -4.884, 14.013], [-9.881, 4.923, 14.015], [-1.387, 9.826, 14.014], [-9.881, 2.471, 14.011], [-3.511, 8.6, 14.008], [-1.388, 7.374, 14.012], [-9.88, 0.019, 14.014], [-5.634, 7.375, 14.014], [-3.51, 6.148, 14.013], [-1.388, 4.922, 14.014], [-9.881, -2.433, 14.01], [-7.757, 6.148, 14.011], [-5.634, 4.922, 14.016], [-3.511, 3.697, 14.012], [-1.387, 2.471, 14.015], [-9.881, -4.884, 14.016], [-7.757, 3.697, 14.015], [-5.634, 2.471, 14.014], [-3.511, 1.245, 14.015], [-1.388, 0.019, 14.009], [-7.758, 1.245, 14.013], [-5.634, 0.019, 14.01], [-3.511, -1.207, 14.013], [-7.758, -1.207, 14.013], [-5.634, -2.433, 14.009], [-7.757, -3.659, 14.013], [0.0, 9.807, 10.667], [-2.123, 8.581, 10.667], [-10.616, 1.226, 10.667], [-4.246, 7.355, 10.667], [-2.123, 6.129, 10.667], [0.0, 4.904, 10.667], [-6.37, 6.129, 10.667], [-4.246, 4.904, 10.667], [-2.123, 3.678, 10.667], [0.0, 2.452, 10.667], [-8.493, 4.904, 10.667], [-6.37, 3.678, 10.667], [-4.246, 2.452, 10.667], [-2.123, 1.226, 10.667], [0.0, 0.0, 10.667], [-8.493, 2.452, 10.667], [-6.37, 1.226, 10.667], [-4.246, 0.0, 10.667], [-2.123, -1.226, 10.667], [-8.493, 0.0, 10.667], [-6.37, -1.226, 10.667], [-4.246, -2.452, 10.667], [-8.493, -2.452, 10.667], [-6.37, -3.678, 10.667], [-8.493, -4.904, 10.667], [-9.201, 3.678, 10.667], [-0.708, 8.581, 10.667], [-9.201, 1.226, 10.667], [-2.831, 7.355, 10.667], [-0.708, 6.129, 10.667], [-9.201, -1.226, 10.667], [-4.954, 6.129, 10.667], [-2.831, 4.904, 10.667], [-0.708, 3.678, 10.667], [-9.201, -3.678, 10.667], [-7.078, 4.904, 10.667], [-4.954, 3.678, 10.667], [-2.831, 2.452, 10.667], [-0.708, 1.226, 10.667], [-9.201, 6.129, 10.667], [-7.078, 2.452, 10.667], [-4.954, 1.226, 10.667], [-2.831, 0.0, 10.667], [-0.708, 11.033, 10.667], [-7.078, 0.0, 10.667], [-4.954, -1.226, 10.667], [-2.831, 9.807, 10.667], [-7.078, -2.452, 10.667], [-4.954, 8.581, 10.667], [-7.078, 7.355, 10.667], [0.0, 9.807, 7.313], [-2.123, 8.581, 7.313], [-10.616, 1.226, 7.313], [-4.246, 7.355, 7.313], [-2.123, 6.129, 7.313], [0.0, 4.904, 7.313], [-6.37, 6.129, 7.313], [-4.246, 4.904, 7.313], [-2.123, 3.678, 7.313], [0.0, 2.452, 7.313], [-8.493, 4.904, 7.313], [-6.37, 3.678, 7.313], [-4.246, 2.452, 7.313], [-2.123, 1.226, 7.313], [0.0, 0.0, 7.313], [-8.493, 2.452, 7.313], [-6.37, 1.226, 7.313], [-4.246, 0.0, 7.313], [-2.123, -1.226, 7.313], [-8.493, 0.0, 7.313], [-6.37, -1.226, 7.313], [-4.246, -2.452, 7.313], [-8.493, -2.452, 7.313], [-6.37, -3.678, 7.313], [-8.493, -4.904, 7.313], [-9.909, 4.904, 7.313], [-1.416, 9.807, 7.313], [-9.909, 2.452, 7.313], [-3.539, 8.581, 7.313], [-1.416, 7.355, 7.313], [-9.909, 0.0, 7.313], [-5.662, 7.355, 7.313], [-3.539, 6.129, 7.313], [-1.416, 4.904, 7.313], [-9.909, -2.452, 7.313], [-7.785, 6.129, 7.313], [-5.662, 4.904, 7.313], [-3.539, 3.678, 7.313], [-1.416, 2.452, 7.313], [-9.909, -4.904, 7.313], [-7.785, 3.678, 7.313], [-5.662, 2.452, 7.313], [-3.539, 1.226, 7.313], [-1.416, 0.0, 7.313], [-7.785, 1.226, 7.313], [-5.662, 0.0, 7.313], [-3.539, -1.226, 7.313], [-7.785, -1.226, 7.313], [-5.662, -2.452, 7.313], [-7.785, -3.678, 7.313]]}}], "run_times": ["starting structure from the learned potential PET-MAD (186 atoms): 100 s on 16 vCPUs (Intel Xeon).", "r²SCAN+rVV10 relaxation in our DFT code (186 atoms): 1,053 s on 60 vCPUs (AMD EPYC).", "r²SCAN+rVV10 single point in our DFT code (186 atoms): 279 s on 60 vCPUs (AMD EPYC).", "r²SCAN+rVV10 single points on the whole and its two parts in our DFT code (186 atoms): 164 s on 60 vCPUs (AMD EPYC)."]}